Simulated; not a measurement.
{"formula": "NbBO4", "space_group": "I-4", "property": "Bader charges", "method": {"name": "r²SCAN, with Bader's analysis of the density", "program": "our DFT code", "known_error": "In our tests on over 100 crystals, our DFT code's and VASP's mean charges of an element differed by 0.01 e in the median, and by about 0.3 e at most, in perchlorates, where our DFT code's match a calculation with all the electrons."}, "notes": ["A Bader charge is not an oxidation state: in a salt it's usually smaller, and in an alloy it also counts how the atoms share the space.", "Our own script averages the atoms' charges, and gives any maximum of the density on a bond between two like atoms of a non-metal or metalloid to those atoms.", "The remaining notes are on the crystal's structure and ground state.", "In a wide-gap oxide of Ti, V, Nb, Ta, Mo or W, the gap in r²SCAN is typically 0 to 15% below the measured edge of absorption, by our tests."], "structure": {"cell": {"a": 5.292, "c": 7.581}, "sites": [["Nb", "2a", 0, 0, 0], ["B", "2c", 0, 0.5, 0.25], ["O", "8g", 0.0471, 0.2795, 0.139]], "relaxed_in": "r²SCAN", "starting_structure": "a calculated one from the Alexandria database"}, "values": {"mean_charges_e": {"Nb": 2.83, "B": 2.46, "O": -1.32}, "mean_basin_volumes_Å3": {"Nb": 11.9, "B": 1.1, "O": 18.0}}, "ground_state": {"method": "r²SCAN", "program": "our DFT code", "energy_above_hull_meV_per_atom": 161, "magnetic_order": "none"}, "notes_on_the_results": {"notes": ["The basins leave out 20% of the cell, where the density is under 0.001 electrons per bohr³.", "The remaining notes are on the crystal's structure and ground state.", "The crystal lies 161 meV per atom above another structure of this formula, a measured one (COD 9012847) in space group I4_1/amd."]}, "run_times": {"this_property": ["Our DFT code, r²SCAN single point with Bader charges (6 atoms, 7×7×7 k-mesh): 12 s on 4 vCPUs (AMD EPYC)."]}}